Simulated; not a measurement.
{"formula": "CmCr2B6", "space_group": "Immm", "property": "Bader charges", "method": {"name": "r²SCAN, with Bader's analysis of the density", "program": "our DFT code", "known_error": "In our tests on over 100 crystals, our DFT code's and VASP's mean charges of an element differed by 0.01 e in the median, and by about 0.3 e at most, in perchlorates, where our DFT code's match a calculation with all the electrons."}, "notes": ["Sites are numbered by element in the order of the structure's list, and are given only where an element's atoms differ by 0.05 e or more.", "A Bader charge is not an oxidation state: in a salt it's usually smaller, and in an alloy it also counts how the atoms share the space.", "Our own script averages the atoms' charges, and gives any maximum of the density on a bond between two like atoms of a non-metal or metalloid to those atoms.", "Electrons between the atoms, as in an electride, count as an atom's unless the density has a maximum there.", "The values leave out spin–orbit coupling.", "The remaining notes are on the crystal's structure and ground state.", "Nearly all the compounds of Cm from which the hull is built are copies of like elements' compounds, so a missing competing phase is likelier than usual.", "r²SCAN can give a metal moments that are too large, or that the real one lacks, and can choose the wrong order."], "structure": {"cell": {"a": 3.061, "b": 6.519, "c": 8.288}, "sites": [["Cm", "2a", 0, 0, 0], ["Cr", "4j", 0.5, 0, 0.3445], ["B", "4h", 0, 0.1409, 0.5], ["B", "8l", 0, 0.2373, 0.3033]], "relaxed_in": "r²SCAN", "starting_structure": "a calculated one, made by putting other elements into a structure from the Materials Project or the Crystallography Open Database, with its cell estimated from like compounds, by learned potentials and a fit to DFT's volumes"}, "values": {"mean_charges_e": {"Cm": 1.44, "Cr": 0.94, "B": -0.55}, "charges_of_unlike_sites_e": {"B1": -0.6, "B2": -0.53}, "mean_basin_volumes_Å3": {"Cm": 16.5, "Cr": 8.5, "B": 8.2}}, "ground_state": {"method": "r²SCAN", "program": "our DFT code", "energy_above_hull_meV_per_atom": 0, "magnetic_order": "ferrimagnetic"}, "run_times": {"this_property": ["Our DFT code, r²SCAN single point with Bader charges (9 atoms, 1,152 k-points, spin-polarised): 37 s on 16 vCPUs (Intel Xeon)."]}}